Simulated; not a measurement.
{"series": "The resistivity of foreign atoms on the Co site of CoSi2", "what_changes": "the foreign element", "about": "These values are gathered from the members' own records, and the series may have further members that aren't given here. A pair of members is compared in the methods that have both. The methods disagree on it if two put it in opposite orders, each by more than any stated margin, and it's otherwise too close to tell if one is within that margin. Signs are counted likewise. A percentage is null where the mean size is within the margin. Agreement between methods doesn't show that they're right.", "quantities": [{"quantity": "the added resistivity in the dilute limit, in µΩ·cm per at.%, as a mean over directions", "methods_and_checks": ["The cold residual resistivity of a lone relaxed defect, by plane-wave PAW DFT, with no spin–orbit coupling. This method passed its lab check on elemental metals. The main method differed from the measured residual resistivities of 67 solutes and vacancies, in 12 elemental metals, by 30% on average, where our limit for passing is 35%. The 6 vacancies were off by a factor of 1.6 on average (5 too high), and the 12 solutes in cobalt by a factor of 1.6 on average (11 too low). The worst was a magnetic solute, too low by a factor of 4.9 in r²SCAN, but within a quarter in three other functionals. The main method differed from 6 less certain values, among them Ru's only two, by a factor of 2.3 on average. We found no measurement for Rh, Ir or a compound."], "members": [{"member": "H bound to a vacancy on the Co site", "r²SCAN": 11.8, "PBEsol": 11.0, "RPBE": 11.8, "LAK": 13.1}, {"member": "B", "r²SCAN": 8.51, "PBEsol": 8.55, "RPBE": 8.73, "LAK": 8.63}, {"member": "C", "r²SCAN": 11.4, "PBEsol": 11.3, "RPBE": 11.5, "LAK": 11.5}, {"member": "O bound to a vacancy on the Co site", "r²SCAN": 22.3, "PBEsol": 21.9, "RPBE": 22.3, "LAK": 23.0}, {"member": "F bound to a vacancy on the Co site", "r²SCAN": 21.6, "PBEsol": 21.2, "RPBE": 21.5, "LAK": 22.2}, {"member": "Mg", "note": "In r²SCAN it's only metastable, since the same atoms are 0.69 eV lower as a pair: Mg on one of Si's sites, near Si on the Co site.", "r²SCAN": 12.4, "PBEsol": 11.5, "RPBE": 11.9, "LAK": 13.4}, {"member": "Al", "note": "In r²SCAN it's only metastable, since the same atoms are 0.54 eV lower as a pair: Al on one of Si's sites, near Si on the Co site.", "r²SCAN": 4.85, "PBEsol": 4.8, "RPBE": 4.97, "LAK": 5.03}, {"member": "P", "r²SCAN": 9.98, "PBEsol": 9.94, "RPBE": 10.2, "LAK": 10.2}, {"member": "S", "r²SCAN": 12.3, "PBEsol": 12.2, "RPBE": 12.4, "LAK": 12.7}, {"member": "Cl", "r²SCAN": 15.6, "PBEsol": 15.3, "RPBE": 15.6, "LAK": 16.1}, {"member": "Ar", "r²SCAN": 20.4, "PBEsol": 20.0, "RPBE": 20.4, "LAK": 20.8}, {"member": "Ti off the middle of the Co site", "note": "In r²SCAN it's only metastable, since the same atoms are 1.06 eV lower as a pair: Ti in a hole 2.7 Å from a vacancy on the Co site.", "r²SCAN": 17.7, "PBEsol": 17.3, "RPBE": 17.4, "LAK": 18.3}, {"member": "V", "note": "In r²SCAN it's only metastable, since the same atoms are 1.35 eV lower as a pair: V in a hole 2.7 Å from a vacancy on the Co site.", "r²SCAN": 25.1, "PBEsol": 25.4, "RPBE": 25.4, "LAK": 25.1}, {"member": "Cr", "note": "Its final runs have a smearing of 0.03 eV, in place of our usual 0.1, unless this note says otherwise. In r²SCAN it's only metastable, since the same atoms are 0.84 eV lower as a pair: Cr in a hole 2.6 Å from a vacancy on the Co site. It has a moment only in r²SCAN, PBEsol and RPBE, and r²SCAN tends to overstate metals' moments.", "r²SCAN": 11.0, "PBEsol": 11.3, "RPBE": 10.6}, {"member": "Mn", "note": "The functionals differ widely here. A magnetic defect's scattering depends on how near each puts its spin-split levels to the Fermi level, so the first one's value is no surer than the others'.", "r²SCAN": 4.18, "PBEsol": 5.82, "RPBE": 4.94}, {"member": "Fe", "r²SCAN": 1.18, "PBEsol": 1.11, "RPBE": 1.18, "LAK": 1.3}, {"member": "Ni", "r²SCAN": 0.581, "PBEsol": 0.556, "RPBE": 0.605, "LAK": 0.649}, {"member": "Cu", "r²SCAN": 1.66, "PBEsol": 1.59, "RPBE": 1.74, "LAK": 1.87}, {"member": "Zn", "r²SCAN": 2.72, "PBEsol": 2.63, "RPBE": 2.83, "LAK": 3.0}, {"member": "Ga", "r²SCAN": 3.8, "PBEsol": 3.77, "RPBE": 3.92, "LAK": 3.96}, {"member": "Ge", "r²SCAN": 5.8, "PBEsol": 5.76, "RPBE": 5.91, "LAK": 5.95}, {"member": "Zr off the middle of the Co site", "note": "The small cell's value is 21% higher, so the large one's may not have converged. In r²SCAN it's only metastable, since the same atoms are 0.31 eV lower as a pair: Zr on one of Si's sites, near Si on the Co site.", "r²SCAN": 21.1, "PBEsol": 20.4, "RPBE": 20.5, "LAK": 21.5}, {"member": "Nb off the middle of the Co site", "note": "In r²SCAN it's only metastable, since the same atoms are 0.28 eV lower as a pair: Nb in a hole 2.6 Å from a vacancy on the Co site.", "r²SCAN": 19.3, "PBEsol": 18.9, "RPBE": 19.0, "LAK": 19.6}, {"member": "Mo off the middle of the Co site", "note": "In r²SCAN it's only metastable, since the same atoms are 0.32 eV lower as a pair: Mo in a hole 2.5 Å from a vacancy on the Co site.", "r²SCAN": 22.1, "PBEsol": 22.0, "RPBE": 22.1, "LAK": 22.0}, {"member": "Ru", "r²SCAN": 6.05, "PBEsol": 5.72, "RPBE": 5.68, "LAK": 6.36}, {"member": "Rh", "r²SCAN": 4.03, "PBEsol": 3.6, "RPBE": 3.72, "LAK": 4.54}, {"member": "Pd", "r²SCAN": 4.22, "PBEsol": 3.64, "RPBE": 3.99, "LAK": 5.04}, {"member": "Ag", "r²SCAN": 5.59, "PBEsol": 4.86, "RPBE": 5.43, "LAK": 6.79}, {"member": "In", "note": "In r²SCAN it's only metastable, since the same atoms are 0.31 eV lower as a pair: In on one of Si's sites, near Si on the Co site.", "r²SCAN": 4.94, "PBEsol": 4.55, "RPBE": 4.89, "LAK": 5.64}, {"member": "Sn", "note": "In r²SCAN it's only metastable, since the same atoms are 0.39 eV lower as a pair: Sn on one of Si's sites, near Si on the Co site.", "r²SCAN": 4.91, "PBEsol": 4.77, "RPBE": 4.97, "LAK": 5.22}, {"member": "Sb", "note": "In r²SCAN it's only metastable, since the same atoms are 0.21 eV lower as a pair: Sb on one of Si's sites, near Si on the Co site.", "r²SCAN": 6.71, "PBEsol": 6.61, "RPBE": 6.81, "LAK": 6.92}, {"member": "Hf off the middle of the Co site", "note": "The small cell's value is 28% higher, so the large one's may not have converged. In r²SCAN it's only metastable, since the same atoms are 0.51 eV lower as a pair: Hf on one of Si's sites, near Si on the Co site.", "r²SCAN": 20.3, "PBEsol": 19.6, "RPBE": 19.7, "LAK": 20.9}, {"member": "Ta off the middle of the Co site", "note": "In r²SCAN it's only metastable, since the same atoms are 0.46 eV lower as a pair: Ta in a hole 2.6 Å from a vacancy on the Co site.", "r²SCAN": 18.7, "PBEsol": 18.3, "RPBE": 18.4, "LAK": 19.0}, {"member": "W off the middle of the Co site", "note": "In r²SCAN it's only metastable, since the same atoms are 0.31 eV lower as a pair: W in a hole 2.6 Å from a vacancy on the Co site.", "r²SCAN": 21.4, "PBEsol": 21.4, "RPBE": 21.4, "LAK": 21.2}, {"member": "Re", "note": "In r²SCAN it's only metastable, since the same atoms are 0.15 eV lower as a pair: Re in a hole 2.5 Å from a vacancy on the Co site.", "r²SCAN": 20.3, "PBEsol": 20.1, "RPBE": 20.3, "LAK": 20.4}, {"member": "Ir", "r²SCAN": 2.96, "PBEsol": 2.79, "RPBE": 2.81, "LAK": 3.11}, {"member": "Pt", "r²SCAN": 2.54, "PBEsol": 2.26, "RPBE": 2.43, "LAK": 2.86}], "agreement": {"margin": 0.1, "PBEsol against r²SCAN": {"on_each_member's_sign": {"agree": 37, "disagree": 0}, "on_each_pair's_order": {"agree": 641, "disagree": 9, "too_close_to_tell": 16}, "mean_difference": -0.205, "mean_absolute_difference_as_percent_of_the_mean_size": 3.0, "mean_absolute_difference_in_changes_between_members_as_percent_of_their_mean_size": 4.6}, "RPBE against r²SCAN": {"on_each_member's_sign": {"agree": 37, "disagree": 0}, "on_each_pair's_order": {"agree": 648, "disagree": 2, "too_close_to_tell": 16}, "mean_difference": -0.0556, "mean_absolute_difference_as_percent_of_the_mean_size": 1.7, "mean_absolute_difference_in_changes_between_members_as_percent_of_their_mean_size": 3.2}, "LAK against r²SCAN": {"on_each_member's_sign": {"agree": 35, "disagree": 0}, "on_each_pair's_order": {"agree": 582, "disagree": 5, "too_close_to_tell": 8}, "mean_difference": 0.373, "mean_absolute_difference_as_percent_of_the_mean_size": 3.5, "mean_absolute_difference_in_changes_between_members_as_percent_of_their_mean_size": 4.1}}}]}